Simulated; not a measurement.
{"series": "HCHO* → CH2* + O* on Ru(0001)", "what_changes": "the layer that covers the face", "about": "These values are gathered from the members' own records, and the series may have further members that aren't given here. A pair of members is compared in the methods that have both. The methods disagree on it if two put it in opposite orders, each by more than any stated margin, and it's otherwise too close to tell if one is within that margin. Signs are counted likewise. A percentage is null where the mean size is within the margin. Agreement between methods doesn't show that they're right.", "quantities": [{"quantity": "the top above the free molecule, in eV", "methods_and_checks": ["Plane-wave PAW DFT. rev-vdW-DF2 made the structures and vibrations, from starts that learned potentials proposed, and r²SCAN+rVV10, optB88-vdW and RPBE are single points on those structures. optB88-vdW is close kin to rev-vdW-DF2, so their agreement shows little. RPBE has no dispersion, so it binds large fragments too weakly, to the slab and to each other. A star marks what is adsorbed. Energies are electronic, with no zero-point energy unless they say so. PET-MAD ran with D3 dispersion. A covered cell keeps its whole layer, and no barrier to getting through that is counted. Against 15 barriers of small molecules on Ru, Rh, Ir and NiAl, derived from measurements (three are those of functionals that match molecular beams, one of them RPBE), the mean absolute error was 0.41 eV (46% of the mean size) in rev-vdW-DF2, 0.50 (55%) in r²SCAN+rVV10, 0.35 (39%) in optB88-vdW and 0.16 (18%) in RPBE. On average rev-vdW-DF2 put the 7 from the gas 0.56 eV (77%) too low, the 5 splittings on the surface 0.29 eV (31%) too low and the 3 recombinations 0.28 eV (22%) too high. In rev-vdW-DF2, 29 differences between them of over 0.2 eV (0.87 on average) were 58% off, and 86% had the right sign. So rev-vdW-DF2 missed our pass mark (0.2 eV and 25%, with differences under 50% off and 85% right in sign). RPBE met it. Trends between faces are barely tested. No measured case had a halogen, a precursor or a large ligand, or was on Mo or a silicide. That check is of clean faces. Among spectators only two values were checked, water's binding among O on Ru and CO's barrier to burning among O on Rh (with 0.44 of a layer, against the measured 0.5), and the mean absolute error was 0.18 eV (20% of the mean size) in rev-vdW-DF2, 0.33 (37%) in r²SCAN+rVV10, 0.18 (21%) in optB88-vdW and 0.27 (30%) in RPBE. These are too few for a pass."], "members": [{"member": "none", "rev-vdW-DF2": -0.56, "r²SCAN+rVV10": -0.72, "optB88-vdW": -0.54, "RPBE": 0.26}, {"member": "cymene*, 1 in the cell, or 0.6 a nm² (cymene is p-cymene, C10H14)", "note": "Its own record lists doubts.", "rev-vdW-DF2": -0.52, "r²SCAN+rVV10": -0.66, "optB88-vdW": -0.52, "RPBE": 0.37}, {"member": "PhEt*, 2 in the cell, or 1.3 a nm² (PhEt is ethylbenzene, C8H10)", "note": "Its own record lists doubts.", "rev-vdW-DF2": -0.5, "r²SCAN+rVV10": -0.66, "optB88-vdW": -0.5, "RPBE": 0.36}, {"member": "cod*, 2 in the cell, or 1.3 a nm² (cod is 1,5-cyclooctadiene, C8H12)", "note": "Its own record lists doubts.", "rev-vdW-DF2": -0.57, "r²SCAN+rVV10": -0.7, "optB88-vdW": -0.5, "RPBE": 0.29}, {"member": "dmbd*, 2 in the cell, or 1.3 a nm² (dmbd is 2,3-dimethylbutadiene, C6H10)", "note": "Its own record lists doubts.", "rev-vdW-DF2": -0.56, "r²SCAN+rVV10": -0.69, "optB88-vdW": -0.59, "RPBE": 0.31}, {"member": "dmpd*, 2 in the cell, or 1.3 a nm² (dmpd is 2,4-dimethylpentadienyl, C7H11)", "note": "Its own record lists doubts.", "rev-vdW-DF2": -0.4, "r²SCAN+rVV10": -0.55, "optB88-vdW": -0.4, "RPBE": 0.47}, {"member": "hfac*, 2 in the cell, or 1.3 a nm² (hfac is hexafluoroacetylacetonate, C5HO2F6)", "note": "Its own record lists doubts.", "rev-vdW-DF2": -0.57, "r²SCAN+rVV10": -0.74, "optB88-vdW": -0.49, "RPBE": 0.36}, {"member": "(Cp)*, 3 in the cell, or 1.9 a nm² (Cp is cyclopentadienyl, C5H5)", "note": "Its own record lists doubts.", "rev-vdW-DF2": -0.5, "r²SCAN+rVV10": -0.64, "optB88-vdW": -0.5, "RPBE": 0.4}, {"member": "(EtCp)*, 3 in the cell, or 1.9 a nm² (EtCp is ethylcyclopentadienyl, C7H9)", "note": "Its own record lists doubts.", "rev-vdW-DF2": -0.4, "r²SCAN+rVV10": -0.56, "optB88-vdW": -0.44, "RPBE": 0.8}, {"member": "(MeCp)*, 3 in the cell, or 1.9 a nm² (MeCp is methylcyclopentadienyl, C6H7)", "note": "Its own record lists doubts.", "rev-vdW-DF2": -0.6, "r²SCAN+rVV10": -0.75, "optB88-vdW": -0.62, "RPBE": 0.28}, {"member": "chd*, 3 in the cell, or 1.9 a nm² (chd is 1,3-cyclohexadiene, C6H8)", "note": "Its own record lists doubts.", "rev-vdW-DF2": -0.56, "r²SCAN+rVV10": -0.63, "optB88-vdW": -0.52, "RPBE": 0.44}, {"member": "CH2CHCHCH2*, 2 in the cell, or 2.0 a nm²", "note": "Its own record lists doubts.", "rev-vdW-DF2": -0.54, "r²SCAN+rVV10": -0.69, "optB88-vdW": -0.56, "RPBE": 0.36}, {"member": "acac*, 4 in the cell, or 2.5 a nm² (acac is acetylacetonate, C5H7O2)", "note": "Its own record lists doubts.", "rev-vdW-DF2": -0.4, "r²SCAN+rVV10": -0.54, "optB88-vdW": -0.24, "RPBE": 0.75}, {"member": "CH2CHCH2*, 3 in the cell, or 2.9 a nm²", "note": "Its own record lists doubts.", "rev-vdW-DF2": -0.56, "r²SCAN+rVV10": -0.7, "optB88-vdW": -0.67, "RPBE": 0.33}, {"member": "PF3*, 3 in the cell, or 2.9 a nm²", "note": "Its own record lists doubts.", "rev-vdW-DF2": -0.56, "r²SCAN+rVV10": -0.71, "optB88-vdW": -0.55, "RPBE": 0.4}, {"member": "tmm*, 3 in the cell, or 2.9 a nm² (tmm is trimethylenemethane, C4H6)", "note": "Its own record lists doubts.", "rev-vdW-DF2": 0.0, "r²SCAN+rVV10": -0.15, "optB88-vdW": 0.1, "RPBE": 1.32}, {"member": "Me-amd*, 5 in the cell, or 3.1 a nm² (Me-amd is N,N'-dimethylacetamidinate, C4H9N2)", "note": "Its own record lists doubts.", "rev-vdW-DF2": -0.31, "r²SCAN+rVV10": -0.51, "optB88-vdW": -0.3, "RPBE": 1.04}, {"member": "C2H5*, 6 in the cell, or 5.9 a nm²", "note": "Its own record lists doubts.", "rev-vdW-DF2": 0.09, "r²SCAN+rVV10": 0.01, "optB88-vdW": 0.04, "RPBE": 1.1}, {"member": "CH3*, 6 in the cell, or 5.9 a nm²", "note": "Its own record lists doubts.", "rev-vdW-DF2": -0.29, "r²SCAN+rVV10": -0.31, "optB88-vdW": -0.5, "RPBE": 0.47}, {"member": "Cl*, 6 in the cell, or 5.9 a nm²", "note": "Its own record lists doubts.", "rev-vdW-DF2": 0.11, "r²SCAN+rVV10": -0.07, "optB88-vdW": 0.08, "RPBE": 1.09}, {"member": "CO*, 10 in the cell, or 9.8 a nm²", "note": "Its own record lists doubts.", "rev-vdW-DF2": -0.1, "r²SCAN+rVV10": -0.28, "optB88-vdW": -0.05, "RPBE": 1.23}, {"member": "F*, 12 in the cell, or 11.8 a nm²", "note": "Its own record lists doubts.", "rev-vdW-DF2": 0.93, "r²SCAN+rVV10": 0.84, "optB88-vdW": 0.95, "RPBE": 2.11}, {"member": "O*, 12 in the cell, or 11.8 a nm²", "note": "Its own record lists doubts. ", "rev-vdW-DF2": 0.8, "r²SCAN+rVV10": 0.54, "optB88-vdW": 0.83, "RPBE": 1.85}], "agreement": {"margin": 0.05, "all methods but RPBE": {"on_each_member's_sign": {"agree": 19, "disagree": 2, "too_close_to_tell": 2}, "on_each_pair's_order": {"agree": 169, "disagree": 6, "too_close_to_tell": 78}}, "all methods": {"on_each_member's_sign": {"agree": 2, "disagree": 20, "too_close_to_tell": 1}, "on_each_pair's_order": {"agree": 165, "disagree": 12, "too_close_to_tell": 76}}, "r²SCAN+rVV10 against rev-vdW-DF2": {"on_each_member's_sign": {"agree": 20, "disagree": 1, "too_close_to_tell": 2}, "on_each_pair's_order": {"agree": 189, "disagree": 0, "too_close_to_tell": 64}, "mean_difference": -0.143, "mean_absolute_difference_as_percent_of_the_mean_size": 31.6, "mean_absolute_difference_in_changes_between_members_as_percent_of_their_mean_size": 12.1}, "optB88-vdW against rev-vdW-DF2": {"on_each_member's_sign": {"agree": 20, "disagree": 0, "too_close_to_tell": 3}, "on_each_pair's_order": {"agree": 175, "disagree": 5, "too_close_to_tell": 73}, "mean_difference": 0.00348, "mean_absolute_difference_as_percent_of_the_mean_size": 10.5, "mean_absolute_difference_in_changes_between_members_as_percent_of_their_mean_size": 18.8}, "RPBE against rev-vdW-DF2": {"on_each_member's_sign": {"agree": 4, "disagree": 18, "too_close_to_tell": 1}, "on_each_pair's_order": {"agree": 182, "disagree": 7, "too_close_to_tell": 64}, "mean_difference": 0.998, "mean_absolute_difference_as_percent_of_the_mean_size": 220.1, "mean_absolute_difference_in_changes_between_members_as_percent_of_their_mean_size": 46.8}}}]}